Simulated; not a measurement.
{"formula": "BaTe", "space_group": "Fm-3m", "property": "a U for most anions' p and metals' d shells, and the gap", "method": {"name": "ACBN0, starting from the crystal as relaxed in r²SCAN+rVV10", "program": "Octopus 16.4; Quantum ESPRESSO 7.5", "run_in": "PBEsol+U by ACBN0", "as_run": ["Octopus calculated a U, less its J, for each shell below, from its own orbitals and occupations by ACBN0, self-consistently in PBEsol, without spin or spin–orbit coupling and with no atom moved."], "by_quantity": ["band gap: PBEsol with ACBN0's U's"], "in_general": "ACBN0 gives most anions' p shells and most metals' filled or filling d shells a U, from their Hartree–Fock energy, self-consistently in PBEsol without spin–orbit coupling. Its orbitals aren't orthogonalised, which can change gaps by 1 eV. A magnet starts from its ground state's order, and its orbitals' states aren't searched. On 67 crystals, four magnetic, our tests missed measured gaps by 0.5 eV on average, and by up to 2.4. Octopus calculates the U's and the bands, and Quantum ESPRESSO checks the gap with the same U's. Our own scripts read the gaps from them."}, "notes": ["Octopus calculated a U, less its J, for each shell below, from its own orbitals and occupations by ACBN0, self-consistently in PBEsol, without spin or spin–orbit coupling and with no atom moved.", "Hubbard U: Te 5p 3.80 eV. No other shell gets one. A state counts towards a U by its share on that shell, so the U is smaller, often by half, where the shell's band mixes with another.", "The band edges were sought on the k-mesh, and at the ground state's own edges and nearest valleys."], "values": {"band_gap_by_ACBN0_in_eV": 2.66, "mean_U_of_the_most_electronegative_anion's_p_shell_by_ACBN0_in_eV": 3.8}, "structure": {"cell": {"a": 7.016}, "sites": [["Ba", "4a", 0, 0, 0], ["Te", "4b", 0.5, 0.5, 0.5]], "relaxed_in": "r²SCAN+rVV10", "starting_structure": "a measured one from the Crystallography Open Database"}, "notes_on_the_results": {"notes": ["Band gap: those U's give 2.66 eV (Quantum ESPRESSO, which checks it, gives 2.65 eV). It is indirect, and the least direct one is 3.19 eV. In plain PBEsol, on the same structure, the gap is 1.48 eV."]}, "run_times": {"this_calculation": ["Octopus, PBEsol ACBN0 self-consistent DFT+U ground state with a second run without U (2 atoms, 4×4×4 k-mesh, 30×30×30 real-space grid): 1.9 min on 16 vCPUs (Intel Xeon)."]}}